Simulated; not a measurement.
{"formula": "Pt5Cu2Au", "space_group": "Pbam", "property": "Mössbauer parameters", "of": {"nucleus": "197Au"}, "method": {"name": "r²SCAN", "program": "dft", "known_error": "Those of linear gold(I) were 11 to 38% too small, and those of square-planar gold(III) up to 1.9 mm/s off, most of all where the measured one is near zero."}, "notes": ["Spin–orbit coupling is left out, which can move the gradients at and beside Pt and Au. In our tests it moved some heavy elements' by next to nothing, and Bi's in Bi₂Se₃ by over half."], "structure": {"cell": {"a": 5.496, "b": 10.966, "c": 3.903}, "sites": [["Pt", "2a", 0, 0, 0], ["Pt", "4g", 0.0125, 0.2475, 0], ["Pt", "4h", 0.2411, 0.871, 0.5], ["Cu", "4h", 0.2451, 0.6245, 0.5], ["Au", "2c", 0, 0.5, 0]], "relaxed_in": "r²SCAN", "starting_structure": "a calculated one from the Alexandria database"}, "values": {"sites": {"Au": {"isomer_shift_mm_per_s": null, "quadrupole_splitting_mm_per_s": -0.87, "Vzz_1e21_V_per_m2": -8.23, "asymmetry": 0.0, "Vzz_axis": "at 86° to its shortest bond (to Cu)"}}}, "ground_state": {"method": "r²SCAN", "program": "dft", "energy_above_hull_meV_per_atom": 44, "magnetic_order": "none"}, "notes_on_the_results": {"notes": ["The parameters are for atoms at rest. Velocities are for the γ ray of 77.3 keV. The splitting has the sign of eQVzz, for the ground level's tabulated quadrupole moment Q of +547 mb (Stone, IAEA, INDC(NDS)-0833, 2021).", "At Au the isomer shift comes out as +1.04 mm/s.", "By Löwdin's projections in the DFT code, Au's d orbitals hold 9.65 electrons, and dxy + dx²−y² − (dxz + dyz)/2 − dz² is +0.04, with z along the axis of Vzz. These counts move charge from anions to cations, so they compare only between sites with like neighbours, and to about 0.03 electron. A positive imbalance makes Vzz more positive, but uneven p orbitals, which aren't counted, often outweigh it.", "The isomer shift is against a source in Pt, from the density at the nucleus by a straight line that is fitted to the measured shifts of 12 sites. It misses those by nearly a fifth of their range, so the shift isn't given as a value."]}, "run_times": {"this_property": ["r²SCAN single point with electric field gradients (16 atoms, 800 k-points): 2.3 min on 4 vCPUs (Intel Xeon).", "r²SCAN single point with electric field gradients on a coarser k-mesh as a check (16 atoms, 378 k-points): 95 s on 4 vCPUs (Intel Xeon).", "r²SCAN single point (16 atoms, 378 k-points): 41 s on 16 vCPUs (Intel Xeon).", "Together these used 27 vCPU-minutes."]}}